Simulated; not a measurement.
{"formula": "Ti2Fe3", "space_group": "I4/mmm", "property": "electric field gradients and quadrupole couplings", "method": {"name": "r²SCAN", "program": "dft", "known_error": "In our tests on 74 crystals, none a known magnet or with a U, 83 quadrupole couplings lay typically 10% from the measured ones, but small ones can be far off, and in four salts with nearly degenerate d orbitals Fe's Mössbauer splittings were mostly 1.6 to 3 times too large."}, "notes": ["The gradients are for atoms at rest. Vzz is the tensor's principal value of largest size. A coupling is the size of eQVzz/h, for the isotope's tabulated quadrupole moment Q (Stone, IAEA, INDC(NDS)-0833, 2021). A site's number counts its element's sites in the structure's order.", "The gradients are those of the magnetic state, whose order, uneven filling of the orbitals or slight distortion can give a site a gradient or an asymmetry that the structure's symmetry forbids. Where it makes a site's atoms differ, the largest is given. An NQR line leaves out the hyperfine field of that order, which would split it.", "The remaining notes are on the crystal's structure and ground state.", "r²SCAN puts the magnetic metals Cr, Fe and Co too low in energy beside many of their compounds, so one that has been made can seem unstable, most of all where that element is among its competing phases.", "r²SCAN can give a metal moments that are too large, or that the real one lacks, and can choose the wrong order."], "caution": "Some of these results are doubtful; see the notes after them.", "structure": {"cell": {"a": 2.97, "c": 14.795}, "sites": [["Ti", "4e", 0, 0, 0.4004], ["Fe", "2a", 0, 0, 0], ["Fe", "4e", 0, 0, 0.2054]], "relaxed_in": "r²SCAN", "starting_structure": "a calculated one from the Open Quantum Materials Database"}, "values": {"sites": {"Ti": {"Vzz_1e21_V_per_m2": -0.49, "asymmetry": 0.0, "Vzz_axis": "along c", "isotope": "49Ti", "quadrupole_coupling_size_MHz": 2.9, "highest_NQR_line_MHz": 0.621}, "Fe1": {"Vzz_1e21_V_per_m2": 0.09, "asymmetry": 0.0}, "Fe2": {"Vzz_1e21_V_per_m2": -0.06, "asymmetry": 0.0}}}, "ground_state": {"method": "r²SCAN", "program": "dft", "energy_above_hull_meV_per_atom": 60, "magnetic_order": "ferrimagnetic"}, "notes_on_the_results": {"notes": ["At Fe1 and Fe2, a coarser mesh of k-points may change the gradient by up to a quarter, or by 0.04 × 10²¹ V/m² where it is small."]}, "run_times": {"this_property": ["r²SCAN single point with electric field gradients (5 atoms, 6,561 k-points, spin-polarised): 81 s on 16 vCPUs (Intel Xeon).", "r²SCAN single point with electric field gradients (5 atoms, 2,700 k-points, spin-polarised): 74 s on 4 vCPUs (AMD EPYC).", "Together these used 27 vCPU-minutes."]}}